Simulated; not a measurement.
{"formula": "Li3NbO4", "space_group": "P2/c", "property": "Seebeck coefficient against doping and temperature", "of": {"carriers": "holes"}, "method": {"name": "Boltzmann equation at a constant relaxation time, on HSE06's bands with spin–orbit coupling, as our own script fitted them to its levels and r²SCAN's", "program": "The DFT code and BoltzTraP2 26.3.1", "known_error": "In our only tests with gaps over 1 eV in r²SCAN, on three oxides and TiCoSb, whose gaps reach 2.2 eV, it fell short of all 14 measured coefficients, typically by a third."}, "notes": ["BoltzTraP2 interpolated the bands from 261 k-points that symmetry leaves distinct, and misses further points near the edges by about 2 meV.", "Each mass is that of one parabolic band with as many holes and the same conductivity or Seebeck coefficient.", "The values without an axis are for grains of all orientations side by side. In so low a symmetry the axes are the conductivity's principal ones, which are found anew at each doping and temperature.", "While one sign of carrier conducts, the coefficient depends on how the relaxation time changes with energy, and not on its length. The second set of values has scattering in proportion to the density of states, which in doped crystals missed measurements by more, nearly always falling short, and sometimes had the wrong sign.", "Doping only moves the Fermi level in the static crystal's bands, which is crude at 10²¹ per cm³. Phonon drag and polarons are left out, and whether the crystal can be so doped or so heated isn't calculated.", "The remaining notes are on the crystal's structure and ground state.", "In a wide-gap oxide of Ti, V, Nb, Ta, Mo or W, the gap in r²SCAN is typically 0 to 15% below the measured edge of absorption, by our tests."], "caution": "Some of these results are doubtful; see the notes after them.", "values": {"net_doping_per_cm3": [1e+18, 1e+19, 1e+20, 1e+21], "seebeck_coefficient_microvolt_per_K": {"300 K": [719, 521, 323, 133], "600 K": [805, 607, 409, 218], "900 K": [861, 663, 465, 271]}, "seebeck_coefficient_with_scattering_by_density_of_states_microvolt_per_K": {"300 K": [685, 487, 290, 94], "600 K": [753, 555, 357, 160], "900 K": [805, 607, 409, 213]}, "seebeck_coefficient_by_axis_microvolt_per_K": {"best conducting": {"300 K": [711, 512, 314, 116], "600 K": [781, 582, 384, 190], "900 K": [835, 637, 439, 245]}, "second": {"300 K": [733, 534, 338, 159], "600 K": [826, 628, 430, 237], "900 K": [872, 673, 475, 278]}, "third": {"300 K": [754, 556, 360, 190], "600 K": [882, 683, 486, 294], "900 K": [929, 731, 533, 336]}}, "conductivity_over_relaxation_time_1e18_per_ohm_m_s": {"300 K": [0.011, 0.11, 1.0, 9.1], "600 K": [0.007, 0.07, 0.7, 6.4], "900 K": [0.0051, 0.051, 0.51, 4.8]}, "conductivity_over_relaxation_time_by_axis_1e18_per_ohm_m_s": {"best conducting": {"300 K": [0.022, 0.22, 2.1, 18], "600 K": [0.012, 0.12, 1.2, 11], "900 K": [0.008, 0.08, 0.8, 7.3]}, "second": {"300 K": [0.0081, 0.081, 0.8, 7.4], "600 K": [0.0063, 0.063, 0.63, 6.0], "900 K": [0.005, 0.05, 0.5, 4.8]}, "third": {"300 K": [0.0021, 0.021, 0.21, 2.0], "600 K": [0.0023, 0.023, 0.23, 2.3], "900 K": [0.0024, 0.024, 0.24, 2.4]}}, "fermi_level_below_the_valence_band_top_eV": {"300 K": [-0.16, -0.1, -0.04, 0.04], "600 K": [-0.38, -0.26, -0.14, -0.01], "900 K": [-0.63, -0.45, -0.27, -0.08]}, "conductivity_mass_in_electron_masses": {"300 K": [2.7, 2.7, 2.7, 3.1], "600 K": [4.0, 4.0, 4.0, 4.4], "900 K": [5.5, 5.5, 5.5, 5.9]}, "seebeck_mass_in_electron_masses": {"300 K": [5.8, 5.7, 5.7, 5.2], "600 K": [5.6, 5.6, 5.6, 5.6], "900 K": [5.8, 5.8, 5.8, 5.8]}, "highest_power_factor_over_relaxation_time_1e10_W_per_m_K2_s": {"300 K": 17, "600 K": 30, "900 K": 35}, "doping_at_that_power_factor_per_cm3": {"300 K": 6e+20, "600 K": 1e+21, "900 K": 1e+21}, "seebeck_coefficient_at_that_power_factor_microvolt_per_K": {"300 K": 178, "600 K": 218, "900 K": 271}, "gap_of_these_bands_eV": 5.48}, "structure": {"cell": {"a": 5.11, "b": 6.009, "c": 5.109, "beta": 108.78}, "sites": [["Li", "2e", 0, 0.0884, 0.25], ["Li", "2e", 0, 0.6283, 0.25], ["Li", "2f", 0.5, 0.8713, 0.25], ["Nb", "2f", 0.5, 0.3416, 0.25], ["O", "4g", 0.257, 0.136, 0.0172], ["O", "4g", 0.2749, 0.3901, 0.4976]], "relaxed_in": "r²SCAN", "starting_structure": "a calculated one from the Open Quantum Materials Database"}, "ground_state": {"method": "r²SCAN", "program": "dft", "energy_above_hull_meV_per_atom": 6, "magnetic_order": "none"}, "notes_on_the_results": {"notes": ["The bands are r²SCAN's, corrected by a fit to HSE06's own levels at 46 k-points. Near the edges the fit misses a point that is left out of it by about 3 meV, on average.", "The bands have a gap of 5.48 eV, against a gap of 4.41 eV in r²SCAN with spin–orbit coupling.", "Within 0.3 eV of their top, the valence bands have maxima at a point near k = (0.07, 0, −0.26) (2 valleys), at a point near k = (0.36, 0.5, −0.46) (2 valleys, 0.08 eV lower), at a point near k = (0.55, 0.25, −0.32) (4 valleys, 0.10 eV lower), at Γ (one valley, 0.12 eV lower) and further off at other points. Here k is in the reciprocal axes of the conventional cell. Valleys with a barrier of under 15 meV between them count as one.", "The highest power factor is sought among the dopings of 10¹⁷ to 10²¹ per cm³ that give the coefficient the carriers' own sign, and leave the Fermi level within 0.5 eV of the gap. At 600 and 900 K it is still rising at one of those limits.", "The remaining notes are on the crystal's structure and ground state.", "The crystal lies 6 meV per atom above another structure of this formula, a measured one (COD 2009724) in space group I-43m."]}, "run_times": {"this_property": ["r²SCAN+SOC single point with band energies, 5 runs (16 atoms, 60 k-points): from 8 s (bands at 7 k-points) to 37 s (bands at 101 k-points) on 16 vCPUs, summing to 84 s.", "Gaussian-process model of a hybrid's correction to the bands, 3 runs: 2 s each on 4 vCPUs (AMD EPYC), summing to 6 s.", "HSE06+SOC single point with band energies, 2 runs (16 atoms, 36 k-points, light settings): 45 s (bands at 14 k-points) and 48 s (bands at 18 k-points) on 16 vCPUs (AMD EPYC).", "BoltzTraP2, band interpolation and Boltzmann transport (16 atoms, 16 bands, 261 irreducible k-points): 6 s on 4 vCPUs (AMD EPYC).", "BoltzTraP2, band interpolation and search for valleys (16 atoms, 16 bands, 261 irreducible k-points): 3 s on 4 vCPUs (AMD EPYC).", "Together these used 48 vCPU-minutes."]}}